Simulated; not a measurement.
{"material": "Pd(111) on Ca-ended CaSnO₃(010) (orthorhombic perovskite structure)", "family": "metal films on oxides and halides", "design": {"metal": "Pd(111)", "substrate": "CaSnO3(010):Ca"}, "interface": "Pd(111) on Ca-ended CaSnO₃(010) (orthorhombic perovskite structure)", "metal_structure": "fcc", "model": "A clean film on a clean face, at 0 K. It is strained to a common cell with at least six of its atoms to a layer, and never to a smaller one or a multiple of that, even where the two lattices match, so it usually meets the face at many different sites. The work of adhesion is the work to part them, or twice the metal's surface energy if that is less. The contact angle follows from it by the Young–Dupré equation.", "method": "r²SCAN+rVV10 with PAW at 450 eV, in the DFT code. The learned potential PET-MAD searched for the face's reconstruction and the film's placing, and DFT relaxed the lowest that it found, with the ceramic's lower half held and the film's outer layers rigid. There is no dipole correction. Each material's crystal and surface energy, and an insulator's band edges, were calculated once beforehand, and aren't among this design's timed runs.", "check_against_measurements": {"summary": "The work of adhesion was compared with published wetting, mostly read at second hand (Harding 1970, Ogino 1973, Li 1992, Gladkikh 2015, and others). Nearly all is of liquid drops, whose works were divided by 0.78, the median ratio of the liquids' measured tensions to the calculated surface energies. On 46 pairs, changes were 0.73 J/m² off, against 0.84 for predicting none, but changes of substrate alone were no better than predicting none, and Fe, Co and Ni on silica came out about 1 J/m² too low. So the least change is supported only for a change of metal. A single contact angle, fitted to all pairs, does better, at 0.60. Pairs that reacted in the laboratory were left out, though some are allowed here, such as Ti on MgO. The angle was not scored, and the height and the barrier are unchecked. Three pairs that were found later, on Y₂O₃ and BaTiO₃, were missed by 0.4 to 0.6 J/m², and leave those figures nearly as they are. Only 16 of the listed crystals were compared, so the rest are unchecked, as are films of Sb, Bi and compounds.", "properties": {"work of adhesion": {"bar": "missed, with an error in a change of 0.73 J/m² where at most 0.45 was allowed, and 73% of signs right where 80% were needed", "least_change_taken_as_resolved": "0.8 J/m²"}}, "failed": {"a work of adhesion's change between two substrates": "an error in a change of 0.68 J/m², against a bar of 0.45 and 0.60 for predicting no change"}}, "warnings": ["This face's ending names its highest atoms, or an ionic crystal's highest cation, which needn't make up its whole outer plane."], "work_of_adhesion_J_per_m2": 1.19, "work_to_part_J_per_m2": 1.19, "work_to_part_before_sides_relax_J_per_m2": 1.37, "work_to_part_by_PET_MAD_J_per_m2": 0.84, "given_back_as_sides_relax_J_per_m2": {"film": 0.12, "ceramic": 0.06}, "contact_angle_degrees": 112, "metal_surface_energy_J_per_m2": 1.89, "ceramic_surface_energy_mean_of_both_faces_J_per_m2": 1.57, "first_layer_above_highest_ceramic_atom_angstrom": 2.32, "first_layer_to_nearest_ceramic_atom": {"Pd–Ca": {"least_angstrom": 2.76, "mean_angstrom": 3.0, "film_atoms": 14, "film_atoms_near_the_least": 10, "near_means_within_angstrom": 0.35}, "Pd–O": {"least_angstrom": 2.19, "mean_angstrom": 2.91, "film_atoms": 14, "film_atoms_near_the_least": 6, "near_means_within_angstrom": 0.35}, "Pd–Sn": {"least_angstrom": 4.17, "mean_angstrom": 4.59, "film_atoms": 14, "film_atoms_near_the_least": 6, "near_means_within_angstrom": 0.35}}, "in_the_top_angstrom_of_a_cell_of_the_bare_face": "2 O and 2 Ca", "area_angstrom2": 93.5, "film_principal_strains": [0.0526, -0.0323], "angle_as_laid_between_film_shortest_in_plane_bond_and_face_shortest_repeat_degrees": 0.0, "k_mesh": [5, 2, 1], "electron_barrier_with_HSE06_edges_eV": 1.17, "ceramic_HSE06_gap_on_its_mesh_eV": 4.28, "barrier_range_over_the_middle_atoms_eV": 0.18, "barrier_definition": "The bulk's HSE06 conduction edge, lined up on the electrostatic potential at the slab's middle atoms, less the slab's r²SCAN+rVV10 Fermi level. The range is the span of those atoms' line-ups. That span is between single sites of a thin, relaxed slab, and isn't the mean's error. In 173 test designs the innermost atoms alone moved the mean by at most about 0.25 eV.", "bulk_HSE06_and_r2SCAN_edges_seconds_on_16_CPUs": 194, "crystals": ["CaSnO₃ is indexed in Pnma, with a = 5.670 Å, b = 7.870 Å, c = 5.498 Å, as DFT relaxed it. It started from the Crystallography Open Database's entry 9015404, which PET-MAD relaxed first."], "structure_relaxed_by_PET_MAD": {"cell_angstrom": [[5.498, 0.0, 0.0], [0.0, 17.011, 0.0], [0.0, 0.0, 34.314]], "elements": ["Ca", "Ca", "Ca", "Ca", "Ca", "Ca", "O", "O", "O", "O", "O", "O", "O", "O", "O", "O", "O", "O", "Sn", "Sn", "Sn", "Sn", "Sn", "Sn", "O", "O", "O", "O", "O", "O", "Ca", "Ca", "Ca", "Ca", "Ca", "Ca", "O", "O", "O", "O", "O", "O", "O", "O", "O", "O", "O", "O", "Sn", "Sn", "Sn", "Sn", "Sn", "Sn", "O", "O", "O", "O", "O", "O", "Ca", "Ca", "Ca", "Ca", "Ca", "Ca", "O", "O", "O", "O", "O", "O", "O", "O", "O", "O", "O", "O", "Sn", "Sn", "Sn", "Sn", "Sn", "Sn", "O", "O", "O", "O", "O", "O", "Ca", "Ca", "Ca", "Ca", "Ca", "Ca", "O", "O", "O", "O", "O", "O", "O", "O", "O", "O", "O", "O", "Sn", "Sn", "Sn", "Sn", "Sn", "Sn", "O", "O", "O", "O", "O", "O", "Pd", "Pd", "Pd", "Pd", "Pd", "Pd", "Pd", "Pd", "Pd", "Pd", "Pd", "Pd", "Pd", "Pd", "Pd", "Pd", "Pd", "Pd", "Pd", "Pd", "Pd", "Pd", "Pd", "Pd", "Pd", "Pd", "Pd", "Pd", "Pd", "Pd", "Pd", "Pd", "Pd", "Pd", "Pd", "Pd", "Pd", "Pd", "Pd", "Pd", "Pd", "Pd", "Pd", "Pd", "Pd", "Pd", "Pd", "Pd", "Pd", "Pd", "Pd", "Pd", "Pd", "Pd", "Pd", "Pd"], "positions_angstrom": [[2.78, 16.725, 19.515], [2.79, 5.283, 19.583], [2.74, 11.097, 19.53], [5.448, 13.92, 19.528], [5.504, 2.483, 19.513], [5.433, 8.152, 19.613], [3.232, 14.451, 19.711], [3.274, 2.946, 19.727], [3.239, 8.825, 19.788], [4.93, 11.681, 19.74], [5.013, 0.187, 19.703], [5.024, 5.775, 19.793], [1.631, 12.512, 18.13], [1.663, 1.131, 18.103], [1.666, 6.817, 18.231], [1.077, 15.324, 18.108], [1.122, 3.971, 18.155], [1.027, 9.658, 18.198], [2.726, 14.186, 17.712], [2.761, 2.81, 17.726], [2.712, 8.525, 17.8], [0.007, 16.999, 17.697], [0.022, 5.656, 17.777], [-0.031, 11.358, 17.758], [3.8, 15.909, 17.31], [3.827, 4.546, 17.357], [3.771, 10.254, 17.349], [4.414, 13.084, 17.314], [4.455, 1.717, 17.307], [4.426, 7.398, 17.442], [2.79, 11.639, 15.728], [2.811, 0.3, 15.704], [2.824, 5.973, 15.765], [5.424, 14.468, 15.71], [5.441, 3.146, 15.721], [5.414, 8.8, 15.79], [2.181, 13.962, 15.739], [2.2, 2.627, 15.752], [2.191, 8.29, 15.801], [0.561, 16.787, 15.732], [0.554, 5.48, 15.785], [0.531, 11.121, 15.775], [4.404, 13.023, 14.203], [4.413, 1.69, 14.206], [4.4, 7.355, 14.249], [3.837, 15.86, 14.2], [3.84, 4.527, 14.225], [3.826, 10.19, 14.22], [-0.004, -0.006, 13.762], [-0.004, 5.674, 13.784], [-0.011, 11.328, 13.779], [2.748, 14.167, 13.763], [2.756, 2.835, 13.77], [2.746, 8.5, 13.79], [1.079, 15.302, 13.355], [1.075, 3.966, 13.38], [1.073, 9.625, 13.379], [1.665, 12.458, 13.371], [1.674, 1.128, 13.366], [1.671, 6.796, 13.377], [2.671, 16.704, 11.799], [2.671, 5.364, 11.799], [2.671, 11.034, 11.799], [0.078, 13.869, 11.799], [0.078, 2.528, 11.799], [0.078, 8.199, 11.799], [3.321, 14.394, 11.799], [3.321, 3.053, 11.799], [3.321, 8.724, 11.799], [4.925, 11.559, 11.799], [4.925, 0.218, 11.799], [4.925, 5.888, 11.799], [1.653, 12.484, 10.271], [1.653, 1.143, 10.271], [1.653, 6.813, 10.271], [1.094, 15.319, 10.271], [1.094, 3.978, 10.271], [1.094, 9.648, 10.271], [2.748, 14.166, 9.84], [2.748, 2.826, 9.84], [2.748, 8.496, 9.84], [5.497, 17.002, 9.84], [5.497, 5.661, 9.84], [5.497, 11.331, 9.84], [3.848, 15.848, 9.361], [3.848, 4.507, 9.361], [3.848, 10.178, 9.361], [4.397, 13.013, 9.36], [4.397, 1.672, 9.36], [4.397, 7.342, 9.36], [2.863, 11.629, 7.794], [2.863, 0.289, 7.794], [2.863, 5.959, 7.794], [5.381, 14.465, 7.794], [5.381, 3.124, 7.794], [5.381, 8.794, 7.794], [2.163, 13.961, 7.878], [2.163, 2.62, 7.878], [2.163, 8.29, 7.878], [0.584, 16.796, 7.878], [0.584, 5.455, 7.878], [0.584, 11.125, 7.878], [4.324, 12.947, 6.255], [4.324, 1.606, 6.255], [4.324, 7.276, 6.255], [3.92, 15.782, 6.255], [3.92, 4.441, 6.255], [3.92, 10.112, 6.255], [0.097, 0.029, 5.933], [0.097, 5.699, 5.933], [0.097, 11.37, 5.933], [2.649, 14.205, 5.933], [2.649, 2.864, 5.933], [2.649, 8.534, 5.933], [1.015, 15.284, 5.5], [1.015, 3.944, 5.5], [1.015, 9.614, 5.5], [1.73, 12.449, 5.5], [1.73, 1.109, 5.5], [1.73, 6.779, 5.5], [-0.218, 4.821, 21.81], [2.494, 4.724, 22.293], [1.363, 7.155, 22.181], [0.233, 9.608, 22.176], [4.092, 7.129, 22.21], [2.96, 9.47, 21.935], [1.791, 12.018, 22.172], [0.596, 14.494, 22.217], [4.591, 11.978, 21.896], [3.286, 14.405, 21.85], [2.135, 16.885, 22.245], [0.92, 2.328, 22.201], [4.938, 16.936, 21.836], [3.577, 2.355, 21.849], [-0.578, 3.272, 24.221], [2.193, 3.194, 24.42], [0.987, 5.628, 24.354], [-0.119, 8.107, 24.392], [3.776, 5.67, 24.411], [2.629, 8.113, 24.358], [1.468, 10.52, 24.371], [0.26, 12.928, 24.352], [4.172, 10.549, 24.269], [3.063, 13.001, 24.275], [1.844, 15.364, 24.411], [0.632, 17.785, 24.361], [4.546, 15.426, 24.23], [3.45, 17.879, 24.286], [-0.776, 1.674, 26.568], [1.973, 1.674, 26.568], [0.795, 4.104, 26.568], [-0.383, 6.534, 26.568], [3.543, 4.104, 26.568], [2.365, 6.534, 26.568], [1.187, 8.964, 26.568], [0.009, 11.394, 26.568], [3.936, 8.964, 26.568], [2.758, 11.394, 26.568], [1.58, 13.824, 26.568], [0.402, 16.254, 26.568], [4.329, 13.824, 26.568], [3.151, 16.254, 26.568], [-0.514, 4.914, 28.814], [2.234, 4.914, 28.814], [1.056, 7.344, 28.814], [-0.122, 9.774, 28.814], [3.805, 7.344, 28.814], [2.627, 9.774, 28.814], [1.449, 12.204, 28.814], [0.271, 14.634, 28.814], [4.198, 12.204, 28.814], [3.02, 14.634, 28.814], [1.842, 17.064, 28.814], [0.664, 2.484, 28.814], [4.591, 17.064, 28.814], [3.412, 2.484, 28.814]]}, "structure_relaxed_by_DFT": {"cell_angstrom": [[5.498, 0.0, 0.0], [0.0, 17.011, 0.0], [0.0, 0.0, 34.314]], "elements": ["Ca", "Ca", "Ca", "Ca", "Ca", "Ca", "O", "O", "O", "O", "O", "O", "O", "O", "O", "O", "O", "O", "Sn", "Sn", "Sn", "Sn", "Sn", "Sn", "O", "O", "O", "O", "O", "O", "Ca", "Ca", "Ca", "Ca", "Ca", "Ca", "O", "O", "O", "O", "O", "O", "O", "O", "O", "O", "O", "O", "Sn", "Sn", "Sn", "Sn", "Sn", "Sn", "O", "O", "O", "O", "O", "O", "Ca", "Ca", "Ca", "Ca", "Ca", "Ca", "O", "O", "O", "O", "O", "O", "O", "O", "O", "O", "O", "O", "Sn", "Sn", "Sn", "Sn", "Sn", "Sn", "O", "O", "O", "O", "O", "O", "Ca", "Ca", "Ca", "Ca", "Ca", "Ca", "O", "O", "O", "O", "O", "O", "O", "O", "O", "O", "O", "O", "Sn", "Sn", "Sn", "Sn", "Sn", "Sn", "O", "O", "O", "O", "O", "O", "Pd", "Pd", "Pd", "Pd", "Pd", "Pd", "Pd", "Pd", "Pd", "Pd", "Pd", "Pd", "Pd", "Pd", "Pd", "Pd", "Pd", "Pd", "Pd", "Pd", "Pd", "Pd", "Pd", "Pd", "Pd", "Pd", "Pd", "Pd", "Pd", "Pd", "Pd", "Pd", "Pd", "Pd", "Pd", "Pd", "Pd", "Pd", "Pd", "Pd", "Pd", "Pd", "Pd", "Pd", "Pd", "Pd", "Pd", "Pd", "Pd", "Pd", "Pd", "Pd", "Pd", "Pd", "Pd", "Pd"], "positions_angstrom": [[2.784, 16.706, 19.509], [2.8, 5.314, 19.546], [2.744, 11.048, 19.519], [5.466, 13.875, 19.519], [5.502, 2.496, 19.507], [5.451, 8.15, 19.578], [3.276, 14.457, 19.672], [3.297, 3.011, 19.69], [3.27, 8.794, 19.704], [4.911, 11.655, 19.682], [4.984, 0.224, 19.673], [5.016, 5.818, 19.727], [1.643, 12.5, 18.128], [1.671, 1.132, 18.106], [1.678, 6.807, 18.166], [1.077, 15.316, 18.111], [1.113, 3.966, 18.127], [1.035, 9.647, 18.156], [2.738, 14.181, 17.71], [2.766, 2.817, 17.719], [2.731, 8.519, 17.756], [0.007, 17.0, 17.703], [0.022, 5.657, 17.742], [-0.026, 11.35, 17.734], [3.811, 15.899, 17.275], [3.833, 4.542, 17.304], [3.788, 10.241, 17.282], [4.413, 13.071, 17.268], [4.448, 1.71, 17.274], [4.429, 7.383, 17.35], [2.805, 11.654, 15.716], [2.82, 0.31, 15.71], [2.831, 5.983, 15.752], [5.421, 14.483, 15.712], [5.439, 3.149, 15.719], [5.416, 8.814, 15.762], [2.176, 13.964, 15.734], [2.196, 2.62, 15.741], [2.185, 8.289, 15.767], [0.569, 16.788, 15.73], [0.568, 5.464, 15.755], [0.55, 11.124, 15.754], [4.411, 13.036, 14.19], [4.419, 1.7, 14.192], [4.41, 7.366, 14.219], [3.834, 15.872, 14.19], [3.835, 4.536, 14.205], [3.826, 10.202, 14.198], [0.001, 0.0, 13.764], [-0.0, 5.676, 13.776], [-0.005, 11.336, 13.774], [2.747, 14.175, 13.765], [2.754, 2.839, 13.77], [2.747, 8.505, 13.78], [1.081, 15.31, 13.342], [1.079, 3.97, 13.358], [1.078, 9.635, 13.358], [1.666, 12.469, 13.356], [1.673, 1.134, 13.352], [1.668, 6.805, 13.354], [2.671, 16.704, 11.799], [2.671, 5.364, 11.799], [2.671, 11.034, 11.799], [0.078, 13.869, 11.799], [0.078, 2.528, 11.799], [0.078, 8.199, 11.799], [3.321, 14.394, 11.799], [3.321, 3.053, 11.799], [3.321, 8.724, 11.799], [4.925, 11.559, 11.799], [4.925, 0.218, 11.799], [4.925, 5.888, 11.799], [1.653, 12.484, 10.271], [1.653, 1.143, 10.271], [1.653, 6.813, 10.271], [1.094, 15.319, 10.271], [1.094, 3.978, 10.271], [1.094, 9.648, 10.271], [2.748, 14.166, 9.84], [2.748, 2.826, 9.84], [2.748, 8.496, 9.84], [5.497, 17.002, 9.84], [5.497, 5.661, 9.84], [5.497, 11.331, 9.84], [3.848, 15.848, 9.361], [3.848, 4.507, 9.361], [3.848, 10.178, 9.361], [4.397, 13.013, 9.36], [4.397, 1.672, 9.36], [4.397, 7.342, 9.36], [2.863, 11.629, 7.794], [2.863, 0.289, 7.794], [2.863, 5.959, 7.794], [5.381, 14.465, 7.794], [5.381, 3.124, 7.794], [5.381, 8.794, 7.794], [2.163, 13.961, 7.878], [2.163, 2.62, 7.878], [2.163, 8.29, 7.878], [0.584, 16.796, 7.878], [0.584, 5.455, 7.878], [0.584, 11.125, 7.878], [4.324, 12.947, 6.255], [4.324, 1.606, 6.255], [4.324, 7.276, 6.255], [3.92, 15.782, 6.255], [3.92, 4.441, 6.255], [3.92, 10.112, 6.255], [0.097, 0.029, 5.933], [0.097, 5.699, 5.933], [0.097, 11.37, 5.933], [2.649, 14.205, 5.933], [2.649, 2.864, 5.933], [2.649, 8.534, 5.933], [1.015, 15.284, 5.5], [1.015, 3.944, 5.5], [1.015, 9.614, 5.5], [1.73, 12.449, 5.5], [1.73, 1.109, 5.5], [1.73, 6.779, 5.5], [-0.196, 4.853, 21.823], [2.516, 4.777, 22.235], [1.385, 7.208, 22.129], [0.226, 9.646, 22.124], [4.102, 7.192, 22.136], [2.962, 9.562, 21.997], [1.792, 12.076, 22.125], [0.576, 14.531, 22.176], [4.579, 12.022, 21.915], [3.284, 14.456, 21.864], [2.122, 16.942, 22.195], [0.914, 2.372, 22.173], [4.921, 16.971, 21.86], [3.581, 2.37, 21.86], [-0.542, 3.279, 24.201], [2.235, 3.214, 24.356], [1.029, 5.643, 24.309], [-0.09, 8.105, 24.33], [3.824, 5.685, 24.335], [2.658, 8.112, 24.332], [1.504, 10.524, 24.314], [0.29, 12.933, 24.304], [4.218, 10.547, 24.265], [3.099, 12.999, 24.244], [1.878, 15.372, 24.34], [0.654, 17.793, 24.318], [4.581, 15.426, 24.214], [3.477, 17.887, 24.24], [-0.746, 1.673, 26.508], [2.003, 1.673, 26.508], [0.825, 4.103, 26.508], [-0.353, 6.533, 26.508], [3.574, 4.103, 26.508], [2.396, 6.533, 26.508], [1.218, 8.964, 26.508], [0.04, 11.394, 26.508], [3.966, 8.964, 26.508], [2.788, 11.394, 26.508], [1.61, 13.824, 26.508], [0.432, 16.254, 26.508], [4.359, 13.824, 26.508], [3.181, 16.254, 26.508], [-0.484, 4.913, 28.754], [2.265, 4.913, 28.754], [1.087, 7.344, 28.754], [-0.091, 9.774, 28.754], [3.835, 7.344, 28.754], [2.657, 9.774, 28.754], [1.479, 12.204, 28.754], [0.301, 14.634, 28.754], [4.228, 12.204, 28.754], [3.05, 14.634, 28.754], [1.872, 17.064, 28.754], [0.694, 2.483, 28.754], [4.621, 17.064, 28.754], [3.443, 2.483, 28.754]]}, "run_times": ["search of a film's placings with PET-MAD (176 atoms): 224 s on 16 vCPUs (AMD EPYC).", "r²SCAN+rVV10 relaxation of a slab, 5 runs (56 to 176 atoms): 38 to 1,129 s each on 16 vCPUs (AMD EPYC, Intel Xeon).", "r²SCAN+rVV10 levels of a slab (176 atoms): 261 s on 16 vCPUs (AMD EPYC)."]}